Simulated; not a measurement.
{"series": "Wet etching by NH₂OH, by its O, with 3 further water molecules: SiF–NHSiH₃, with F or NHSiH₃ on the centre", "what_changes": "the number of NHSiH₃ groups on the centre", "about": "These values are gathered from the members' own records, and the series may have further members that aren't given here. A pair of members is compared in the methods that have both. The methods disagree on it if two put it in opposite orders, each by more than any stated margin, and it's otherwise too close to tell if one is within that margin. Signs are counted likewise. A percentage is null where the mean size is within the margin. Agreement between methods doesn't show that they're right.", "quantities": [{"quantity": "the free-energy barrier at 25 °C, in kJ/mol, as the largest rise from the separate reactants, their complex or an intermediate", "methods_and_checks": ["Each cluster is a free molecule, whose name gives the bond that breaks after a dash, or as atoms 1 and 2 of its SMILES, and one step's rate isn't a film's etch rate. The functionals' values are def2-TZVPD single points by PySCF 2.15.1, in SMD water unless another continuum is named, on B3LYP-D4's structures, which a learned potential proposed, and with B3LYP-D4's vibrations. Any CCSD(T) is Psi4 1.11's DLPNO, with MP2's correction to the basis limit and ωB97M-V's solvation. The separate reactants are the cluster alone, and the etchant with its waters, each at 1 mol/L but for water, which is pure. Every method's barrier is along the path whose top is the lowest found by ωB97M-V, though it may start from a minimum beside that path, and every method's highest free energy is on that same path, which needn't be the lowest by the other methods. These calculations missed their check against measurements. ωB97M-V's barriers are 13 kJ/mol (17%) off on average for molecules in water, and order 49 of 53 clearly different pairs rightly, but its differences are about as far off as the measured ones are large. Against films' etch rates it's 27 kJ/mol (30%) off for Si, Ge and their compounds, and 44 (54%) too low for metals' oxides. It orders only 24 of 35 clear pairs of films rightly, and wrongly makes nitride faster than silica in dilute HF, and Ge slower than Si in H₂O₂."], "members": [{"member": "SiF₃–NHSiH₃", "note": "Associative. Its record lists a doubt.", "ωB97M-V": 34.3, "PBE0-D3(BJ)": 42.2, "r²SCAN-D4": 38.8, "LC-ωPBE-D3(BJ)": 39.5, "CCSD(T)": 39.2, "ωB97M-V in C-PCM": 38.7}, {"member": "Si(NHSiH₃)₂F–NHSiH₃", "note": "Associative.", "ωB97M-V": 69.9, "PBE0-D3(BJ)": 64.1, "r²SCAN-D4": 52.9, "LC-ωPBE-D3(BJ)": 65.8, "ωB97M-V in C-PCM": 75.1}], "agreement": {"margin": 4.0, "all methods": {"on_each_member's_sign": {"agree": 2, "disagree": 0}, "on_each_pair's_order": {"agree": 1, "disagree": 0}}, "PBE0-D3(BJ) against ωB97M-V": {"on_each_member's_sign": {"agree": 2, "disagree": 0}, "on_each_pair's_order": {"agree": 1, "disagree": 0}, "mean_difference": 1.05, "mean_absolute_difference_as_percent_of_the_mean_size": 13.1, "mean_absolute_difference_in_changes_between_members_as_percent_of_their_mean_size": 38.5}, "r²SCAN-D4 against ωB97M-V": {"on_each_member's_sign": {"agree": 2, "disagree": 0}, "on_each_pair's_order": {"agree": 1, "disagree": 0}, "mean_difference": -6.25, "mean_absolute_difference_as_percent_of_the_mean_size": 20.6, "mean_absolute_difference_in_changes_between_members_as_percent_of_their_mean_size": 60.4}, "LC-ωPBE-D3(BJ) against ωB97M-V": {"on_each_member's_sign": {"agree": 2, "disagree": 0}, "on_each_pair's_order": {"agree": 1, "disagree": 0}, "mean_difference": 0.55, "mean_absolute_difference_as_percent_of_the_mean_size": 8.9, "mean_absolute_difference_in_changes_between_members_as_percent_of_their_mean_size": 26.1}, "ωB97M-V in C-PCM against ωB97M-V": {"on_each_member's_sign": {"agree": 2, "disagree": 0}, "on_each_pair's_order": {"agree": 1, "disagree": 0}, "mean_difference": 4.8, "mean_absolute_difference_as_percent_of_the_mean_size": 9.2, "mean_absolute_difference_in_changes_between_members_as_percent_of_their_mean_size": 2.2}}}, {"quantity": "the path's highest free energy above the separate reactants at 25 °C, in kJ/mol", "methods_and_checks": ["Each cluster is a free molecule, whose name gives the bond that breaks after a dash, or as atoms 1 and 2 of its SMILES, and one step's rate isn't a film's etch rate. The functionals' values are def2-TZVPD single points by PySCF 2.15.1, in SMD water unless another continuum is named, on B3LYP-D4's structures, which a learned potential proposed, and with B3LYP-D4's vibrations. Any CCSD(T) is Psi4 1.11's DLPNO, with MP2's correction to the basis limit and ωB97M-V's solvation. The separate reactants are the cluster alone, and the etchant with its waters, each at 1 mol/L but for water, which is pure. Every method's barrier is along the path whose top is the lowest found by ωB97M-V, though it may start from a minimum beside that path, and every method's highest free energy is on that same path, which needn't be the lowest by the other methods. These calculations missed their check against measurements. ωB97M-V's barriers are 13 kJ/mol (17%) off on average for molecules in water, and order 49 of 53 clearly different pairs rightly, but its differences are about as far off as the measured ones are large. Against films' etch rates it's 27 kJ/mol (30%) off for Si, Ge and their compounds, and 44 (54%) too low for metals' oxides. It orders only 24 of 35 clear pairs of films rightly, and wrongly makes nitride faster than silica in dilute HF, and Ge slower than Si in H₂O₂."], "members": [{"member": "SiF₃–NHSiH₃", "ωB97M-V": 26.8, "PBE0-D3(BJ)": 26.3, "r²SCAN-D4": 23.2, "LC-ωPBE-D3(BJ)": 27.0, "CCSD(T)": 39.2, "ωB97M-V in C-PCM": 38.7}, {"member": "Si(NHSiH₃)₂F–NHSiH₃", "ωB97M-V": 69.9, "PBE0-D3(BJ)": 64.1, "r²SCAN-D4": 52.9, "LC-ωPBE-D3(BJ)": 65.8, "ωB97M-V in C-PCM": 75.1}], "agreement": {"margin": 4.0, "all methods": {"on_each_member's_sign": {"agree": 2, "disagree": 0}, "on_each_pair's_order": {"agree": 1, "disagree": 0}}, "PBE0-D3(BJ) against ωB97M-V": {"on_each_member's_sign": {"agree": 2, "disagree": 0}, "on_each_pair's_order": {"agree": 1, "disagree": 0}, "mean_difference": -3.15, "mean_absolute_difference_as_percent_of_the_mean_size": 6.5, "mean_absolute_difference_in_changes_between_members_as_percent_of_their_mean_size": 12.3}, "r²SCAN-D4 against ωB97M-V": {"on_each_member's_sign": {"agree": 2, "disagree": 0}, "on_each_pair's_order": {"agree": 1, "disagree": 0}, "mean_difference": -10.3, "mean_absolute_difference_as_percent_of_the_mean_size": 21.3, "mean_absolute_difference_in_changes_between_members_as_percent_of_their_mean_size": 31.1}, "LC-ωPBE-D3(BJ) against ωB97M-V": {"on_each_member's_sign": {"agree": 2, "disagree": 0}, "on_each_pair's_order": {"agree": 1, "disagree": 0}, "mean_difference": -1.95, "mean_absolute_difference_as_percent_of_the_mean_size": 4.4, "mean_absolute_difference_in_changes_between_members_as_percent_of_their_mean_size": 10.0}, "ωB97M-V in C-PCM against ωB97M-V": {"on_each_member's_sign": {"agree": 2, "disagree": 0}, "on_each_pair's_order": {"agree": 1, "disagree": 0}, "mean_difference": 8.55, "mean_absolute_difference_as_percent_of_the_mean_size": 17.7, "mean_absolute_difference_in_changes_between_members_as_percent_of_their_mean_size": 15.5}}}, {"quantity": "the free energy of the whole reaction with the neutral reagent, between separate molecules with no explicit water at 25 °C, in kJ/mol", "methods_and_checks": ["Each cluster is a free molecule, whose name gives the bond that breaks after a dash, or as atoms 1 and 2 of its SMILES, and one step's rate isn't a film's etch rate. The functionals' values are def2-TZVPD single points by PySCF 2.15.1, in SMD water unless another continuum is named, on B3LYP-D4's structures, which a learned potential proposed, and with B3LYP-D4's vibrations. Any CCSD(T) is Psi4 1.11's DLPNO, with MP2's correction to the basis limit and ωB97M-V's solvation. The separate reactants are the cluster alone, and the etchant with its waters, each at 1 mol/L but for water, which is pure.", "Against eight measured equilibria, ωB97M-V's net reactions are 28 kJ/mol (109%) too favourable for the four in which HF replaces a borate's OH, and 6 (47%) off on average for the rest."], "members": [{"member": "SiF₃–NHSiH₃", "ωB97M-V": -12.3, "PBE0-D3(BJ)": -8.4, "r²SCAN-D4": -16.9, "LC-ωPBE-D3(BJ)": -5.6, "CCSD(T)": -13.8, "ωB97M-V in C-PCM": -15.4}, {"member": "Si(NHSiH₃)₂F–NHSiH₃", "ωB97M-V": -20.9, "PBE0-D3(BJ)": -14.6, "r²SCAN-D4": -23.8, "LC-ωPBE-D3(BJ)": -12.7, "CCSD(T)": -21.3, "ωB97M-V in C-PCM": -21.7}], "agreement": {"margin": 4.0, "all methods": {"on_each_member's_sign": {"agree": 2, "disagree": 0}, "on_each_pair's_order": {"agree": 1, "disagree": 0}}, "PBE0-D3(BJ) against ωB97M-V": {"on_each_member's_sign": {"agree": 2, "disagree": 0}, "on_each_pair's_order": {"agree": 1, "disagree": 0}, "mean_difference": 5.1, "mean_absolute_difference_as_percent_of_the_mean_size": 30.7, "mean_absolute_difference_in_changes_between_members_as_percent_of_their_mean_size": 27.9}, "r²SCAN-D4 against ωB97M-V": {"on_each_member's_sign": {"agree": 2, "disagree": 0}, "on_each_pair's_order": {"agree": 1, "disagree": 0}, "mean_difference": -3.75, "mean_absolute_difference_as_percent_of_the_mean_size": 22.6, "mean_absolute_difference_in_changes_between_members_as_percent_of_their_mean_size": 19.8}, "LC-ωPBE-D3(BJ) against ωB97M-V": {"on_each_member's_sign": {"agree": 2, "disagree": 0}, "on_each_pair's_order": {"agree": 1, "disagree": 0}, "mean_difference": 7.45, "mean_absolute_difference_as_percent_of_the_mean_size": 44.9, "mean_absolute_difference_in_changes_between_members_as_percent_of_their_mean_size": 17.4}, "CCSD(T) against ωB97M-V": {"on_each_member's_sign": {"agree": 2, "disagree": 0}, "on_each_pair's_order": {"agree": 1, "disagree": 0}, "mean_difference": -0.95, "mean_absolute_difference_as_percent_of_the_mean_size": 5.7, "mean_absolute_difference_in_changes_between_members_as_percent_of_their_mean_size": 12.8}, "ωB97M-V in C-PCM against ωB97M-V": {"on_each_member's_sign": {"agree": 2, "disagree": 0}, "on_each_pair's_order": {"agree": 1, "disagree": 0}, "mean_difference": -1.95, "mean_absolute_difference_as_percent_of_the_mean_size": 11.7, "mean_absolute_difference_in_changes_between_members_as_percent_of_their_mean_size": 26.7}}}]}